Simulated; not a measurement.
{"formula": "CdUMoO6", "space_group": "P4_2nm", "property": "effective masses", "method": {"name": "r²SCAN+U without spin–orbit coupling or phonons, as the bare bands' conductivity masses, averaged over each edge's carriers at 300 K", "program": "The DFT code and BoltzTraP2 26.3.1", "known_error": "We have no test on magnets or on f bands, whose masses depend strongly on the functional and the U."}, "notes": ["A carrier's mass is the harmonic mean over directions.", "The distance to the next band is the least at one k-point, among the states within 0.1 eV of the edge.", "A density-of-states mass is that of one band with both spins which would hold as many carriers.", "The moments are held in their order, which a real crystal may have lost at 300 K. Another order, even of nearly the same energy, can halve or double a heavy mass.", "These masses can depend strongly on the U, and with the same U two codes differed by a quarter in one of our tests. Real carriers in such a crystal may hop as small polarons, which are left out.", "In reality an actinide's 5f bands are much changed by spin–orbit coupling and by correlation, which are left out, so the figures for any edge that is made of them are only a rough guide.", "Coordinates of k are in the reciprocal axes of the conventional cell.", "The remaining notes are on the crystal's structure and ground state.", "The gap in r²SCAN+U may be too narrow, but a U on Mo or W can also open a gap in a crystal that is really a metal.", "r²SCAN+U can choose the wrong magnetic order, or give one to a crystal that really has none."], "caution": "Some of these results are doubtful; see the notes after them.", "structure": {"cell": {"a": 4.895, "c": 9.999}, "sites": [["Cd", "2a", 0, 0, 0], ["U", "2a", 0, 0, 0.3308], ["Mo", "2a", 0, 0, 0.6617], ["O", "4c", 0.1799, 0.1799, 0.5031], ["O", "4c", 0.203, 0.203, 0.8189], ["O", "4c", 0.2131, 0.2131, 0.1804]], "relaxed_in": "r²SCAN+U (U = 1 eV on uranium and 2.7 eV on Mo)", "starting_structure": "a calculated one from the Alexandria database"}, "values": {"electron_mass_mₑ": 2.6, "electron_masses_by_direction_mₑ": {"in the ab plane": 1.8, "along c": 34}, "electron_density_of_states_mass_mₑ": 4.9, "effective_density_of_conduction_states_at_300_K_per_cm3": 2.7e+20, "conduction_bottom_at": "near k = (0.23, 0.23, 0.44)", "distance_to_the_next_conduction_band_of_its_spin_eV": 0.04, "distance_to_the_conduction_bottom_of_the_other_spin_eV": 0.19, "hole_mass_mₑ": 2.1, "hole_masses_by_direction_mₑ": {"in the ab plane": 4.1, "along c": 1.1}, "hole_density_of_states_mass_mₑ": 1.6, "effective_density_of_valence_states_at_300_K_per_cm3": 5e+19, "valence_top_at": "A", "distance_to_the_next_valence_band_of_its_spin_eV": 0.39, "distance_to_the_valence_top_of_the_other_spin_eV": 1.81}, "ground_state": {"method": "r²SCAN+U", "program": "dft", "energy_above_hull_meV_per_atom": 85, "magnetic_order": "ferromagnetic"}, "notes_on_the_results": {"notes": ["HSE06 puts the conduction bottom at R, so the electrons' masses may differ from these.", "HSE06 puts the valence top at Γ, so the holes' masses may differ from these.", "The gap of these bands, 0.64 eV, is well under HSE06's, 1.56, but HSE06 can overstate the gaps of such compounds, so either may be the nearer."]}, "run_times": {"this_property": ["r²SCAN+U single point with band energies, 6 runs (18 atoms, 256 k-points, spin-polarised): from 54 s (bands at 1 k-point) to 3.0 min (bands at 320 k-points) on 16 vCPUs, summing to 11 min.", "BoltzTraP2, band interpolation and Boltzmann transport (18 atoms, 10 bands, 435 irreducible k-points): 9 s on 4 vCPUs (AMD EPYC).", "Together these used 2.8 vCPU-hours."]}}